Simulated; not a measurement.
{"formula": "ScNbN2", "space_group": "P6_3/mmc", "property": "effective masses", "method": {"name": "r²SCAN without spin–orbit coupling or phonons, as the bare bands' conductivity masses, averaged over each edge's carriers at 300 K", "program": "The DFT code and BoltzTraP2 26.3.1", "known_error": "Our tests don't cover masses that fail their checks, or that are from a gap under 0.1 eV."}, "notes": ["Carrier masses, by BoltzTraP2 on the DFT code's bands in r²SCAN without spin–orbit coupling, whose gap is 0.06 eV. They are averaged over the carriers in all of a band edge's valleys at 300 K, with one relaxation time. The figures in these notes are only a guide, and aren't given as values."], "caution": "Some of these results are doubtful; see the notes after them.", "values": {"electron_mass_mₑ": null, "hole_mass_mₑ": null}, "structure": {"cell": {"a": 3.068, "c": 10.591}, "sites": [["Sc", "2a", 0, 0, 0], ["Nb", "2c", "1/3", "2/3", 0.25], ["N", "4f", "1/3", "2/3", 0.6234]], "relaxed_in": "r²SCAN", "starting_structure": "a calculated one, made by putting other elements into a structure from the Materials Project or the Crystallography Open Database and relaxing it with the learned potential PET-OMat"}, "ground_state": {"method": "r²SCAN", "program": "dft", "energy_above_hull_meV_per_atom": 0, "magnetic_order": "none"}, "notes_on_the_results": {"notes": ["Electrons, whose edge lies at Γ: 0.55 mₑ in the ab plane and 0.50 along c, with a harmonic mean of 0.53. Their density-of-states mass, with all bands and valleys, is 0.77 mₑ. Two bands meet at the edge, to within 5 meV.", "Holes, whose edge lies at Γ: 0.030 mₑ in the ab plane and 1.32 along c, with a harmonic mean of 0.044. Their density-of-states mass, with all bands and valleys, is 0.086 mₑ. At the edge's own wavevector, the next band lies 1.09 eV lower. Among the states within 0.1 eV of the edge, that vertical distance falls to about 0.61 eV.", "With a gap under 0.1 eV the masses are unsure, since a slight error in the levels could close it, or change a light mass greatly.", "The remaining notes are on the crystal's structure and ground state.", "In r²SCAN, a gap as narrow as this crystal's is often half the real one, or less."]}, "run_times": {"this_property": ["r²SCAN single point with band energies, 4 runs (8 atoms, 676 k-points): from 5 s (bands at 73 k-points) to 11 s (bands at 125 k-points) on 4 vCPUs (AMD EPYC), summing to 32 s.", "r²SCAN single point with band energies, 2 runs (8 atoms, 676 k-points, bands at 320 k-points): 6 to 7 s each on 16 vCPUs (AMD EPYC).", "BoltzTraP2, band interpolation and Boltzmann transport (8 atoms, 4 bands, 354 irreducible k-points): 39 s on 4 vCPUs (AMD EPYC).", "Together these used 8.2 vCPU-minutes."]}}